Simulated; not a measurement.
{"formula": "Cu6Hg3As4S12", "space_group": "R3", "property": "point defect", "of": {"defect": "Mg on Cu's site", "site": ["Cu", "9b", 0.0347, 0.5964, 0]}, "method": {"name": "r²SCAN supercell at one k-point, searched from several starting structures in PBEsol, corrected for its size, and set against HSE06's band edges", "program": "VASP 6.6.1, with our DFT code for the band edges and the permittivity, and pydefect 0.10.1 for the correction"}, "notes": ["This Mg has its usual valence at a charge of +1, so at −1 the last electrons may be trapped on the host's atoms beside it, or lie in its own 3s shell. Only the nearest neighbours are listed, so longer bonds may be left out.", "The remaining notes are on the crystal's structure and ground state.", "r²SCAN puts Cu's and Ag's filled d levels too high, so such a compound's gap is typically 0.6 to 1.1 eV too narrow, and can close."], "caution": "Some of these results are doubtful; see the notes after them.", "structure": {"cell": {"a": 13.78, "c": 9.332}, "sites": [["Cu", "9b", 0.0347, 0.5964, 0], ["Cu", "9b", 0.0515, 0.1551, 0.6728], ["Hg", "9b", 0.109, 0.3638, 0.9971], ["As", "3a", 0, 0, 0.3093], ["As", "9b", 0.1698, 0.1164, 0.9906], ["S", "9b", 0.0386, 0.6099, 0.754], ["S", "9b", 0.0588, 0.1665, 0.4266], ["S", "9b", 0.11, 0.3448, 0.7197], ["S", "9b", 0.1933, 0.1295, 0.7486]], "relaxed_in": "r²SCAN", "starting_structure": "a measured one from the Crystallography Open Database"}, "values": {"stable_charges": null, "transition_levels": null, "formation_energy_with_fermi_level_at_valence_band_top_eV": null, "formation_energy_with_fermi_level_in_mid_gap_eV": null}, "ground_state": {"method": "r²SCAN", "program": "our DFT code", "energy_above_hull_meV_per_atom": 29, "magnetic_order": "none"}, "notes_on_the_results": {"notes": ["Charges from +1 to −3 were calculated, in a supercell of 50 atoms whose images lie 10.1 Å apart. There, at one mean-value k-point, away from Γ, VASP relaxed 20 defect structures with PBEsol, and then, with r²SCAN, the best at each charge that the defect held. A relaxation stops, often at its first step in the second functional, once it is predicted to gain under 4 meV more in the first or 8 meV in the second, and that gain is counted. One that runs out of steps may have up to 50 meV left. The size correction (after Kumagai and Oba) uses a static permittivity of 15.3 to 15.5 by axis, from our DFT code's perturbation theory with r²SCAN. That functional gives this crystal a direct gap of only 0.53 eV, so the permittivity is a rough one, from a coarse k-mesh that avoids the points of high symmetry. Of two sites it is on the one that is lowest at a charge of +1, by 0.10 eV in PBEsol. Its other charges were started only there, and on another site its levels may differ.", "The band edges are HSE06's, by our DFT code, 1.2 eV apart. Aligned by the mean electrostatic potential, HSE06's valence-band top lies 0.53 eV below r²SCAN's, and its conduction-band bottom 0.17 eV above r²SCAN's, whose gap is 0.54 eV with the supercell's settings. These values leave out spin–orbit coupling, which hardly changes the ground state's gap. Unless it is said below, a deep level stays put while those edges move, so its depth changes by that edge's shift.", "The defect's levels aren't settled, since at a charge of −3 the whole cell rearranged. Started from the same rearrangement, the perfect supercell gains nothing that matters in PBEsol, so the rearrangement is the defect's own, and reaches too far for this cell.", "The study goes on without counting those runs of the defect, so none of the numbers below is settled. That leaves no calculated state at a charge of −3, though one there may be stable. It may lie far lower, so any formation energy below may be far too high, and any charge beyond those that were calculated is a guess. As the Fermi level rises through the gap, the defect's charge goes from +1 to −1. (+1/−1) lies 0.99 eV above the valence-band top and 0.26 eV below the conduction-band bottom. It takes more than one electron at once (negative U), and there the charge 0 lies 0.15 eV higher.", "At a charge of +1, it has 4 S at 2.41 to 2.46 Å, where Cu had 4 S at 2.30 Å. At a charge of −1, it has 4 S at 2.34 to 2.50 Å, where Cu had 4 S at 2.30 Å, and lies 0.3 Å off the site.", "Formation energy, not settled: 0.76 eV with the Fermi level in mid-gap (0.14 eV at the valence-band top and 0.87 eV at the conduction-band bottom), under the conditions of growth that favour the defect most, with chemical potentials, counted from the elements at 0 K, of −3.02 eV for Mg and −0.45 eV for Cu, in equilibrium with elemental As, solid As₄S₄ from the Materials Project, solid Cu₉As₄S₁₂ (structure by analogy) and solid MgS from the Materials Project. These energies put the crystal 29 meV per atom above its competing phases of other formulas, which is within the functional's error, so it is taken as level with them, which narrows the chemical potentials' range or fixes them.", "At a charge of −1 the defect can capture a hole from the valence-band top, which frees 0.84 eV. Its luminescence isn't settled, since its levels aren't, so these numbers are only for information. The atoms then move, by 4.8 amu^½ Å in mass-weighted distance, and give 0.24 eV to phonons, so the emission peaks at 0.60 eV. Of that relaxation, 0.04 eV is the correction for the cell's size, mostly for the ions' polarisation beyond it. The motion and its forces are only those within the cell. By the forces that set off that motion, the phonons' mean energy is 16 meV, and so the Huang–Rhys factor is 15. That makes the band 0.15 eV wide at half its height in the cold, and 0.27 eV at 300 K. The two states' parabolas cross 0.37 eV up, which is the classical barrier to capture without light. Any error in HSE06's gap passes into these energies. This capture is at the level (0/−1), 0.84 eV above the valence-band top and 0.41 eV below the conduction-band bottom. That isn't among the levels above, since the state at a charge of 0 misses being stable by 0.15 eV where it comes nearest. In that state, with one unpaired electron and 64% of the atoms' spin on two As and two S, it has 4 S at 2.37 to 2.48 Å, where Cu had 4 S at 2.30 Å.", "These further numbers aren't settled. A state at a charge of −3 isn't counted, since the whole cell rearranged. If it is counted, then by r²SCAN's own states, at +1, 0, −1, −2 and −3, (−1/−3) lies 0.06 eV below the conduction-band bottom."], "on_the_method": {"known_error": "Twenty donors' levels were 0.15 eV from measured ones on average, but the seven deeper than 0.1 eV were 0.4 off and the worst 1.4; formation energies were 0.5 eV off for Schottky and Frenkel pairs, nearly all in halides, and a like calculation of neutral oxygen vacancies was 0.8 eV off."}}, "run_times": {"this_property": ["Our DFT code, HSE06 single point with band energies (25 atoms, 28 k-points, bands at 2 k-points): 4.8 min on 16 vCPUs (AMD EPYC).", "Our DFT code, r²SCAN single point with band energies (25 atoms, 54 k-points, bands at 4 k-points): 15 s on 16 vCPUs (AMD EPYC).", "Our DFT code, r²SCAN DFPT permittivity and Born charges with their ground state (25 atoms, 3×3×3 k-mesh): 11 min on 16 vCPUs (AMD EPYC).", "Our DFT code, r²SCAN DFPT Γ-point phonons with their ground state (25 atoms, 3×3×3 k-mesh): 2.9 min on 16 vCPUs (AMD EPYC).", "pydefect, finite-size charge corrections, 26 runs: 2 to 4 s each on 4 vCPUs (AMD EPYC), summing to 70 s.", "Its runs, timed or not, include those on the perfect crystal, and any on an element, but not those behind its hull of competing phases."]}}